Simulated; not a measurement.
{"formula": "In2AlP3", "space_group": "I-4m2", "property": "phonon spectrum", "method": {"name": "harmonic phonons by finite displacements in r²SCAN", "program": "The DFT code for the forces and phonopy 4.13 for the interpolation, with our own scripts for the force constants and sums", "known_error": "In our tests of r²SCAN on insulators without moments, the highest optical frequency at Γ, without any longitudinal shift, was typically 1.3% from the measured one (91 crystals) and the entropy at 298 K 1.2% (62), with nine in ten within about 6 and 4%, but one soft polar mode was 30% too low."}, "notes": ["The force constants are from frozen waves at 10 distinct wavevectors, on a superlattice that is at least 11 Å across.", "The LO–TO splitting is from Born charges and ε∞ found by perturbation theory with r²SCAN.", "The optical frequencies at Γ are without the shift of the longitudinal modes.", "The sums over the modes are given whether or not the crystal survives to each temperature, and leave out anharmonicity and thermal expansion.", "An instability between the calculated wavevectors could be missed, as could a weak one to a uniform strain.", "The Debye temperature is that of a Debye spectrum with the same mean frequency, and can lie far from the usual one, which rests on the sound waves.", "The dispersion's lines are in the reciprocal axes of the conventional cell, and run from Γ up to the wave that doubles the primitive cell. A point with * is interpolated, which is least sure for the lowest branches, and can make a real mode imaginary. At ζ = 0 the longitudinal modes have their shift for that direction.", "Wavevectors q are in the reciprocal axes of the conventional cell.", "The remaining notes are on the crystal's structure and ground state.", "The gap in r²SCAN is typically 20 to 30% too narrow, by our tests."], "values": {"has_imaginary_modes": false, "highest_frequency_cm-1": 435, "optical_frequencies_at_gamma_cm-1": [68, 68, 112, 112, 155, 226, 310, 310, 316, 316, 329, 340, 403, 403, 414], "highest_longitudinal_frequency_at_gamma_cm-1": 434, "frequencies_at_zone_boundary_cm-1": {"q = (0, 0, 1)": [53, 53, 56, 56, 85, 110, 110, 110, 245, 308, 308, 317, 317, 334, 354, 402, 402, 435], "q = (1/2, 0, 1/2)": [56, 65, 65, 86, 110, 116, 152, 222, 257, 309, 311, 321, 331, 340, 350, 379, 395, 403], "q = (1/2, 1/2, 0)": [73, 80, 82, 99, 118, 168, 174, 273, 275, 309, 315, 332, 334, 337, 354, 375, 378, 380]}, "dispersion_cm-1": {"(ζ, 0, 0)": {"ζ = 0": [0, 0, 0, 68, 68, 112, 113, 155, 226, 310, 316, 316, 329, 330, 340, 403, 414, 430], "ζ = 1/4*": [46, 66, 67, 89, 93, 114, 128, 193, 230, 310, 314, 316, 322, 339, 344, 392, 404, 420], "ζ = 1/2": [56, 65, 71, 79, 112, 116, 152, 222, 257, 309, 311, 321, 329, 345, 347, 379, 395, 403], "ζ = 3/4*": [56, 56, 61, 63, 107, 118, 140, 184, 237, 310, 312, 316, 326, 335, 346, 397, 402, 415], "ζ = 1": [53, 53, 56, 56, 85, 110, 110, 110, 245, 308, 308, 317, 317, 334, 354, 402, 402, 435]}, "(ζ, ζ, 0)": {"ζ = 0": [0, 0, 0, 68, 68, 112, 113, 155, 226, 310, 316, 316, 329, 330, 340, 403, 414, 430], "ζ = 1/8*": [44, 45, 69, 74, 81, 120, 136, 162, 225, 313, 315, 316, 328, 330, 343, 392, 411, 427], "ζ = 1/4": [68, 70, 83, 84, 104, 142, 169, 203, 237, 314, 314, 320, 327, 333, 348, 369, 406, 416], "ζ = 3/8*": [71, 79, 79, 94, 115, 163, 175, 253, 263, 310, 315, 328, 331, 336, 351, 364, 393, 396], "ζ = 1/2": [73, 80, 82, 99, 118, 168, 174, 273, 275, 309, 315, 332, 334, 337, 354, 375, 378, 380]}, "(0, 0, ζ)": {"ζ = 0": [0, 0, 0, 68, 68, 112, 112, 155, 231, 310, 310, 316, 316, 340, 350, 403, 403, 434], "ζ = 1/4*": [17, 17, 25, 67, 67, 112, 112, 151, 233, 309, 309, 316, 316, 339, 351, 403, 403, 434], "ζ = 1/2": [32, 32, 49, 65, 65, 111, 111, 138, 238, 309, 309, 316, 316, 337, 352, 402, 402, 434], "ζ = 3/4*": [45, 45, 61, 61, 72, 111, 111, 122, 243, 309, 309, 317, 317, 335, 353, 402, 402, 435], "ζ = 1": [53, 53, 56, 56, 85, 110, 110, 110, 245, 308, 308, 317, 317, 334, 354, 402, 402, 435]}}, "density_of_states": {"bin_width_cm-1": 25, "percent_of_modes": [0, 1, 12, 11, 6, 5, 4, 2, 2, 4, 3, 0, 18, 15, 3, 6, 8, 0]}, "mean_frequency_cm-1": 238, "mean_frequency_by_element_cm-1": {"In": 124, "Al": 294, "P": 295}, "debye_temperature_of_the_mean_frequency_K": 457, "widest_gap_cm-1": 32, "branch_groups": [{"branches": 9, "range_cm-1": [0, 275], "kinetic_energy_percent": {"In": 60, "P": 25, "Al": 16}}, {"branches": 6, "range_cm-1": [307, 354], "kinetic_energy_percent": {"P": 89}}, {"branches": 3, "range_cm-1": [363, 435], "kinetic_energy_percent": {"Al": 51, "P": 49}}], "zero_point_energy_meV_per_atom": 44.3, "vibrational_free_energy_meV_per_atom": {"50 K": 44, "100 K": 41, "200 K": 26, "298 K": 1, "600 K": -114, "1000 K": -324}, "vibrational_entropy_J_per_K_mol_atoms": {"50 K": 3.1, "100 K": 8.9, "200 K": 19.6, "298 K": 27.8, "600 K": 44.1, "1000 K": 56.5}, "isochoric_heat_capacity_J_per_K_mol_atoms": {"50 K": 5.7, "100 K": 11.6, "200 K": 19.0, "298 K": 21.9, "600 K": 24.1, "1000 K": 24.6}, "isochoric_specific_heat_at_298_K_J_per_g_K": 0.376, "mean_on_site_force_constant_N_per_m": {"In": 149, "Al": 158, "P": 175}, "rms_displacement_along_one_axis_at_298_K_Å": {"In": 0.095, "Al": 0.089, "P": 0.088}, "rms_displacement_along_one_axis_at_0_K_Å": {"In": 0.04, "Al": 0.052, "P": 0.049}, "rms_displacement_by_axis_at_298_K_Å": {"In": {"c": 0.095, "perpendicular to c": 0.096}, "Al": {"c": 0.09, "perpendicular to c": 0.089}, "P": {"c": 0.088, "perpendicular to c": 0.088}}}, "structure": {"cell": {"a": 4.067, "c": 17.308}, "sites": [["In", "4e", 0, 0, 0.3377], ["Al", "2a", 0, 0, 0], ["P", "2c", 0, 0.5, 0.25], ["P", "4f", 0, 0.5, 0.5737]], "relaxed_in": "r²SCAN", "starting_structure": "a calculated one, made by putting other elements into a structure from the Materials Project or the Crystallography Open Database and relaxing it with the learned potential PET-OMat"}, "ground_state": {"method": "r²SCAN", "program": "dft", "energy_above_hull_meV_per_atom": 15, "magnetic_order": "none"}, "notes_on_the_results": {"notes": ["The zone's boundary is listed only where a wave doubles the cell. The softest mode there has 82% of its kinetic energy on In and 17% on P, and moves the atoms mostly perpendicular to c."]}, "run_times": {"this_property": ["r²SCAN single point, 9 runs (6 atoms, 256 k-points): 21 to 43 s each on 4 vCPUs, summing to 5.1 min.", "r²SCAN single point, 52 runs: from 9 s (12 atoms, 128 k-points) to 32 s (24 atoms, 64 k-points) on 16 vCPUs (AMD EPYC), summing to 16 min.", "r²SCAN DFPT permittivity and Born charges with their ground state (6 atoms, 100 k-points, 600-point k-mesh for the density and further k-points of its own for the field's response): 48 s on 4 vCPUs (Intel Xeon 6975P-C).", "phonopy, phonon spectrum and thermal properties from given force constants (6 atoms): 2 s on 4 vCPUs (AMD EPYC).", "phonopy, phonon density of states from given force constants (6 atoms): 2 s on 4 vCPUs (AMD EPYC).", "phonopy, phonon dispersion from given force constants (6 atoms): 2 s on 4 vCPUs (AMD EPYC).", "Together these used 4.7 vCPU-hours."]}}